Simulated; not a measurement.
{"formula": "LiBa2CuAs2", "space_group": "P-6m2", "property": "effective masses", "method": {"name": "r²SCAN+rVV10 without spin–orbit coupling or phonons, as the bare bands' conductivity masses, averaged over each edge's carriers at 300 K", "program": "The DFT code and BoltzTraP2 26.3.1", "known_error": "In our tests against HSE06 with spin–orbit coupling, r²SCAN's mean masses were 8% off for the electrons of 12 semiconductors and 13% off for the holes of nine, which were mostly too light."}, "notes": ["A carrier's mass is the harmonic mean over directions.", "The distance to the next band is the least at one k-point, among the states within 0.1 eV of the edge.", "Spin–orbit coupling splits a degenerate valence top, and can make the holes' density-of-states mass lighter."], "caution": "The crystal's structure or ground state is in some doubt; see the notes after the results.", "values": {"electron_mass_mₑ": 0.64, "electron_masses_by_direction_mₑ": {"in the ab plane": 0.5, "along c": 1.5}, "electron_density_of_states_mass_mₑ": 1.7, "effective_density_of_conduction_states_at_300_K_per_cm3": 5.3e+19, "conduction_bottom_at": "M", "distance_to_the_next_conduction_band_eV": 0.0, "hole_mass_mₑ": 0.33, "hole_masses_by_direction_mₑ": {"in the ab plane": 0.24, "along c": 1.3}, "hole_density_of_states_mass_mₑ": 0.61, "effective_density_of_valence_states_at_300_K_per_cm3": 1.2e+19, "valence_top_at": "Γ", "distance_to_the_next_valence_band_eV": 0.0}, "structure": {"cell": {"a": 4.444, "c": 9.002}, "sites": [["Li", "1a", 0, 0, 0], ["Ba", "2h", "1/3", "2/3", 0.2512], ["Cu", "1f", "2/3", "1/3", 0.5], ["As", "1b", 0, 0, 0.5], ["As", "1e", "2/3", "1/3", 0]], "relaxed_in": "r²SCAN+rVV10", "starting_structure": "a calculated one from the Open Quantum Materials Database"}, "ground_state": {"method": "r²SCAN+rVV10", "program": "dft", "energy_above_hull_meV_per_atom": 18, "magnetic_order": "none"}, "notes_on_the_results": {"notes": ["Two bands meet at the valence top, to within 5 meV.", "The remaining notes are on the crystal's structure and ground state.", "At its size, the gap in r²SCAN+rVV10 is typically 20 to 40% too narrow, by our tests, and can be under half the real one."]}, "run_times": {"this_property": ["r²SCAN+rVV10 single point with band energies, 3 runs (6 atoms, 196 k-points): from 14 s (bands at 42 k-points) to 26 s (bands at 82 k-points) on 4 vCPUs (Intel Xeon), summing to 61 s.", "r²SCAN+rVV10 single point with band energies, 3 runs (6 atoms, 196 k-points): from 7 s (bands at 193 k-points) to 12 s (bands at 320 k-points) on 16 vCPUs (Intel Xeon), summing to 29 s.", "BoltzTraP2, band interpolation and Boltzmann transport (6 atoms, 4 bands, 431 irreducible k-points): 30 s on 4 vCPUs (AMD EPYC).", "Together these used 14 vCPU-minutes."]}}